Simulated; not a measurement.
{"formula": "KBr2F", "space_group": "P4/mmm", "property": "band gap", "method": {"name": "HSE06, without phonons or spin–orbit coupling, but for the values that name the coupling", "program": "dft", "known_error": "In our tests on 150 semiconductors to which it gave 1 to 4 eV, HSE06 missed the measured gap by 0.3 eV on average, and was up to about 1 eV too narrow in ionic ones."}, "structure": {"cell": {"a": 3.808, "c": 7.314}, "sites": [["K", "1a", 0, 0, 0], ["Br", "2h", 0.5, 0.5, 0.3393], ["F", "1c", 0.5, 0.5, 0]], "relaxed_in": "r²SCAN+rVV10", "starting_structure": "a calculated one, made by putting other elements into a structure from the Materials Project or the Crystallography Open Database and relaxing it with the learned potential PET-OMat"}, "values": {"band_gap_eV": 2.47, "gap_type": "indirect", "valence_top_at": "R", "conduction_bottom_at": "Z", "least_direct_gap_eV": 2.65, "least_direct_gap_at": "Z", "band_gap_with_spin_orbit_eV": 2.46}, "ground_state": {"method": "r²SCAN+rVV10", "program": "dft", "energy_above_hull_meV_per_atom": 25, "band_gap_eV": 1.51, "magnetic_order": "none"}, "notes_on_the_results": {"notes": ["The gap with spin–orbit coupling is HSE06's, less the 0.01 eV that the coupling takes from the gap in r²SCAN on this structure.", "In r²SCAN the coupling makes the gap direct."]}, "run_times": {"this_property": ["HSE06 single point with band energies, 2 runs (4 atoms, 108 k-points): 6 s (bands at 3 k-points) and 7 s (bands at 1 k-point) on 16 vCPUs (Intel Xeon).", "r²SCAN single point, 2 runs (4 atoms): 9 s (100 k-points) and 10 s (384 k-points) on 4 vCPUs (AMD EPYC).", "r²SCAN single point with band energies, 3 runs (4 atoms, 100 k-points): from 6 s (bands at 40 k-points) to 7 s (bands at 80 k-points) on 4 vCPUs, summing to 19 s.", "r²SCAN+SOC single point with band energies (4 atoms, 100 k-points, with a search for the band edges over many further k-points): 3 s on 16 vCPUs (Intel Xeon).", "Together these used 6.8 vCPU-minutes.", "Of these, the runs added for a study of the band edges with spin–orbit coupling (methods run: r²SCAN, r²SCAN+SOC) used 3.3 vCPU-minutes.", "A calculation may also rest on runs that weren't added for it."]}}